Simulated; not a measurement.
{"formula": "C19H14O2S3", "space_group": "P-1", "property": "band gap", "method": {"name": "HSE06, without phonons or spin–orbit coupling, but for the values that name the coupling", "program": "dft", "known_error": ""}, "notes": ["Coordinates of k are in the reciprocal axes of the conventional cell."], "caution": "The crystal's structure or ground state is in some doubt; see the notes after the results.", "structure": {"cell": {"a": 7.458, "b": 11.786, "c": 11.241, "alpha": 60.11, "beta": 88.24, "gamma": 73.93}, "sites": [["C", "2i", -0.019, 0.2833, 0.2175], ["C", "2i", 0.0289, 0.761, 0.3192], ["C", "2i", 0.0054, 0.2892, 0.0916], ["C", "2i", 0.106, 0.1049, 0.7791], ["C", "2i", 0.0958, 0.3287, 0.2679], ["C", "2i", 0.1226, 0.6644, 0.2833], ["C", "2i", 0.158, 0.0693, 0.9146], ["C", "2i", 0.1443, 0.3404, 0.0155], ["C", "2i", 0.1887, 0.0122, 0.7352], ["C", "2i", 0.2316, 0.538, 0.391], ["C", "2i", 0.2328, 0.3826, 0.1905], ["C", "2i", 0.2568, 0.3884, 0.0638], ["C", "2i", 0.288, 0.9442, 1.0044], ["C", "2i", 0.3197, 0.8871, 0.8254], ["C", "2i", 0.3294, 0.4245, 0.3783], ["C", "2i", 0.3358, 0.96, 0.3422], ["C", "2i", 0.3434, 0.4432, 0.2361], ["C", "2i", 0.3691, 0.8523, 0.9605], ["C", "2i", 0.4189, 0.3024, 0.4965], ["H", "2i", 0.0864, 0.7455, 0.9473], ["H", "2i", 0.1277, 0.7557, 0.7237], ["H", "2i", 0.0967, 0.1391, 0.9511], ["H", "2i", 0.077, 0.324, 0.3661], ["H", "2i", 0.112, 0.6824, 0.1794], ["H", "2i", 0.1497, 0.0404, 0.6297], ["H", "2i", 0.1618, 0.3458, 0.9168], ["H", "2i", 0.2274, 0.9196, 0.3298], ["H", "2i", 0.2707, 0.0556, 0.341], ["H", "2i", 0.3256, 0.9173, 0.1094], ["H", "2i", 0.362, 0.4321, 0.0044], ["H", "2i", 0.3838, 0.8161, 0.7905], ["H", "2i", 0.4262, 0.9795, 0.2605], ["H", "2i", 0.468, 0.7535, 0.0316], ["O", "2i", 0.0603, 0.7289, 0.445], ["O", "2i", 0.4403, 0.512, 0.1615], ["S", "2i", 0.2434, 0.5168, 0.5556], ["S", "2i", 0.4144, 0.305, 0.6472], ["S", "2i", 0.4724, 0.8451, 0.5097]], "relaxed_in": "r²SCAN+rVV10", "starting_structure": "a measured one from the Crystallography Open Database"}, "values": {"band_gap_eV": 2.69, "gap_type": "direct", "valence_top_at": "zone-boundary point k = (0.5, 0, −0.5)", "conduction_bottom_at": "zone-boundary point k = (0.5, 0, −0.5)", "least_direct_gap_eV": 2.69, "band_gap_with_spin_orbit_eV": 2.69}, "ground_state": {"method": "r²SCAN+rVV10", "program": "dft", "energy_above_hull_meV_per_atom": 200, "band_gap_eV": 2.11, "magnetic_order": "none"}, "notes_on_the_results": {"notes": ["The conduction bands are as low at the zone-boundary point k = (0.5, 0, 0), to within 0.01 eV.", "Spin–orbit coupling doesn't change the gap in r²SCAN on this structure, and so is taken not to change HSE06's.", "The remaining notes are on the crystal's structure and ground state.", "Its volume ends 6% smaller and its cell's a ends 7% shorter than in the measured structure from which it began. The calculation leaves out thermal and zero-point expansion."]}, "run_times": {"this_property": ["HSE06 single point with band energies (76 atoms, 12 k-points, bands at 7 k-points): 71 s on 32 vCPUs (Intel Xeon).", "r²SCAN single point, 2 runs (76 atoms): 13 s (12 k-points) and 47 s (60 k-points) on 16 vCPUs (Intel Xeon).", "r²SCAN single point with band energies, 3 runs (76 atoms, 12 k-points): from 28 s (bands at 30 k-points) to 94 s (bands at 66 k-points) on 16 vCPUs (Intel Xeon), summing to 3.4 min.", "r²SCAN+SOC single point with band energies (76 atoms, 12 k-points, with a search for the band edges over many further k-points): 88 s on 16 vCPUs (Intel Xeon).", "Together these used 2.2 vCPU-hours.", "Of these, the runs added for a study of the band edges with spin–orbit coupling (methods run: r²SCAN, r²SCAN+SOC) used 93 vCPU-minutes.", "A calculation may also rest on runs that weren't added for it."]}}